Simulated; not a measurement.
{"formula": "RbAuP", "space_group": "Cmce", "property": "spin–orbit splittings at the band edges", "method": {"name": "r²SCAN with spin–orbit coupling", "program": "dft", "known_error": "In our tests on 11 semiconductors with no atom heavier than tellurium, r²SCAN's split-off energies were typically 5% under the measured ones (in Carrier and Wei, arXiv:cond-mat/0403409), while its gaps are usually too narrow, and its spin splittings have had only one test against measurement (Sakano et al., arXiv:1205.3005)."}, "notes": ["The bands, and so the gap, were made self-consistent with spin–orbit coupling, with no atom moved.", "The crystal has an inversion, which with time reversal keeps every level twofold, so no band's spins are split.", "Coordinates of k are in the reciprocal axes of the conventional cell."], "caution": "The crystal's structure or ground state is in some doubt; see the notes after the results.", "structure": {"cell": {"a": 6.628, "b": 12.233, "c": 8.166}, "sites": [["Rb", "8f", 0, 0.147, 0.1212], ["Au", "8e", 0.25, 0.4084, 0.25], ["P", "8f", 0, 0.088, 0.5414]], "relaxed_in": "r²SCAN+rVV10", "starting_structure": "a guess, made by putting other elements into another crystal's structure, and relaxing or resizing it with learned potentials"}, "values": {"r²SCAN_gap_without_the_coupling_eV": 0.93, "r²SCAN_gap_with_the_coupling_eV": 0.88, "valence_top_at": "zone-boundary point k = (0.5, 0.5, 0.5)", "conduction_bottom_at": "near k = (0, 0.79, 0.08)", "valence_spin_splitting_meV": 0, "valence_spin_splitting_coefficient_α_eV_Å": 0, "conduction_spin_splitting_meV": 0, "conduction_spin_splitting_coefficient_α_eV_Å": 0}, "ground_state": {"method": "r²SCAN+rVV10", "program": "dft", "energy_above_hull_meV_per_atom": 0, "magnetic_order": "none"}, "notes_on_the_results": {"notes": ["Without the coupling, neither edge is a threefold level that lies clear of the other bands, so no split-off energy is given.", "The remaining notes are on the crystal's structure and ground state.", "At its size, the gap in r²SCAN+rVV10 is typically 20 to 40% too narrow, by our tests, and can be under half the real one."]}, "run_times": {"this_property": ["r²SCAN single point, 2 runs (12 atoms): 12 s (36 k-points) and 22 s (144 k-points) on 4 vCPUs (AMD EPYC).", "r²SCAN single point with band energies, 5 runs (12 atoms, 36 k-points): from 12 s (bands at 10 k-points) to 19 s (bands at 50 k-points) on 4 vCPUs (AMD EPYC), summing to 79 s.", "r²SCAN+SOC single point with band energies (12 atoms, 36 k-points, with a search for the band edges over many further k-points): 10 s on 16 vCPUs (AMD EPYC).", "Together these used 10 vCPU-minutes."]}}